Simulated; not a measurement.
{"formula": "Bi5Al3Cl12", "space_group": "R-3c", "property": "infrared spectrum", "method": {"name": "r²SCAN+rVV10, from the harmonic vibrations at Γ and the Born charges, with the response to a field in r²SCAN", "program": "dft", "known_error": "In our tests of r²SCAN on 200 measured infrared and Raman lines of 41 crystals, half of the frequencies were within 1.6% and nine in ten within 7%, soft ones worst, but no intensity was compared with a measurement."}, "notes": ["By symmetry, the optical modes are 9A1g + 20Eg, seen in Raman spectra alone; 10A2u + 19Eu, seen in infrared spectra alone; and 9A1u + 11A2g, seen in neither.", "Only a few kinds of bond are examined in naming a mode's motion, so it may also stretch others.", "The lines are at their harmonic, transverse frequencies. Stability away from Γ wasn't calculated. Intensities are areas, averaged over directions and for a mole of the formula as it's written. A relative one has the largest as 100, and is null where symmetry forbids the line. Brackets give the direction of the field that is absorbed. Only the main shares of the kinetic energy are given.", "The values leave out spin–orbit coupling.", "The remaining notes are on the crystal's structure and ground state.", "Without spin–orbit coupling, the gap in r²SCAN+rVV10 of a compound of Pb, Bi or Po can be far wider than the real one, as it is in PbTe and Bi₂Te₃.", "With spin–orbit coupling a gap in r²SCAN+rVV10 is usually too narrow, so it needn't be nearer the real one than the gap without."], "caution": "Some of these results are doubtful; see the notes after them.", "structure": {"cell": {"a": 11.74, "c": 29.871}, "sites": [["Bi", "12c", 0, 0, 0.1711], ["Bi", "18e", 0.1606, 0, 0.25], ["Al", "18e", 0.5258, 0, 0.25], ["Cl", "36f", 0.0037, 0.4235, 0.1912], ["Cl", "36f", 0.0527, 0.216, 0.4103]], "relaxed_in": "r²SCAN+rVV10", "starting_structure": "a measured one from the Crystallography Open Database"}, "values": {"infrared_active_lines": 29, "strongest_line_cm-1": 497, "its_intensity_km_per_mol": 1120, "total_intensity_km_per_mol": 4700, "highest_polar_longitudinal_frequency_cm-1": 520, "lines": [{"frequency_cm-1": 15, "symmetry": "Eg", "relative_intensity": null, "raman_active": true, "kinetic_energy": "Bi 92%", "motion": "turns Bi₅ groups"}, {"frequency_cm-1": 19, "symmetry": "Eu (⊥ c)", "relative_intensity": 0, "raman_active": false, "kinetic_energy": "Bi 94%", "motion": "turns Bi₅ groups"}, {"frequency_cm-1": 21, "symmetry": "A2g", "relative_intensity": null, "raman_active": false, "kinetic_energy": "Bi 97%", "motion": "shifts Bi₅ groups"}, {"frequency_cm-1": 25, "symmetry": "A2u (∥ c)", "relative_intensity": 0, "raman_active": false, "kinetic_energy": "Bi 88%", "motion": "turns Bi₅ groups"}, {"frequency_cm-1": 25, "symmetry": "Eg", "relative_intensity": null, "raman_active": true, "kinetic_energy": "Bi 89%", "motion": "shifts Bi₅ groups"}, {"frequency_cm-1": 28, "symmetry": "A2g", "relative_intensity": null, "raman_active": false, "kinetic_energy": "Bi 93%", "motion": "turns Bi₅ groups"}, {"frequency_cm-1": 36, "symmetry": "Eg", "relative_intensity": null, "raman_active": true, "kinetic_energy": "Cl 83%", "motion": "shifts AlCl₄ groups"}, {"frequency_cm-1": 37, "symmetry": "Eu (⊥ c)", "relative_intensity": 7, "raman_active": false, "kinetic_energy": "Cl 76%", "motion": "shifts AlCl₄ groups"}, {"frequency_cm-1": 38, "symmetry": "A2u (∥ c)", "relative_intensity": 6, "raman_active": false, "kinetic_energy": "Cl 52%, Bi 37%", "motion": "shifts AlCl₄ groups"}, {"frequency_cm-1": 41, "symmetry": "A1g", "relative_intensity": null, "raman_active": true, "kinetic_energy": "Cl 84%"}, {"frequency_cm-1": 49, "symmetry": "Eu (⊥ c)", "relative_intensity": 15, "raman_active": false, "kinetic_energy": "Cl 75%, Bi 20%"}, {"frequency_cm-1": 50, "symmetry": "A2g", "relative_intensity": null, "raman_active": false, "kinetic_energy": "Cl 86%"}, {"frequency_cm-1": 50, "symmetry": "Eg", "relative_intensity": null, "raman_active": true, "kinetic_energy": "Cl 80%", "motion": "shifts AlCl₄ groups"}, {"frequency_cm-1": 53, "symmetry": "A1u", "relative_intensity": null, "raman_active": false, "kinetic_energy": "Cl 98%", "motion": "turns AlCl₄ groups"}, {"frequency_cm-1": 54, "symmetry": "A1g", "relative_intensity": null, "raman_active": true, "kinetic_energy": "Cl 87%", "motion": "turns AlCl₄ groups"}, {"frequency_cm-1": 61, "symmetry": "Eg", "relative_intensity": null, "raman_active": true, "kinetic_energy": "Bi 62%, Cl 36%", "motion": "stretches Bi–Bi antisymmetrically"}, {"frequency_cm-1": 61, "symmetry": "Eu (⊥ c)", "relative_intensity": 0, "raman_active": false, "kinetic_energy": "Bi 74%, Cl 26%", "motion": "stretches Bi–Bi antisymmetrically"}, {"frequency_cm-1": 64, "symmetry": "Eg", "relative_intensity": null, "raman_active": true, "kinetic_energy": "Cl 62%, Bi 34%"}, {"frequency_cm-1": 67, "symmetry": "Eu (⊥ c)", "relative_intensity": 0, "raman_active": false, "kinetic_energy": "Cl 77%, Bi 20%", "motion": "turns AlCl₄ groups"}, {"frequency_cm-1": 68, "symmetry": "A2u (∥ c)", "relative_intensity": 7, "raman_active": false, "kinetic_energy": "Cl 90%", "motion": "turns AlCl₄ groups"}, {"frequency_cm-1": 68, "symmetry": "A1u", "relative_intensity": null, "raman_active": false, "kinetic_energy": "Cl 82%", "motion": "shifts AlCl₄ groups"}, {"frequency_cm-1": 71, "symmetry": "Eu (⊥ c)", "relative_intensity": 3, "raman_active": false, "kinetic_energy": "Cl 82%"}, {"frequency_cm-1": 72, "symmetry": "Eg", "relative_intensity": null, "raman_active": true, "kinetic_energy": "Cl 85%", "motion": "shifts AlCl₄ groups"}, {"frequency_cm-1": 73, "symmetry": "A2g", "relative_intensity": null, "raman_active": false, "kinetic_energy": "Cl 96%", "motion": "turns AlCl₄ groups"}, {"frequency_cm-1": 77, "symmetry": "A1g", "relative_intensity": null, "raman_active": true, "kinetic_energy": "Bi 84%", "motion": "stretches Bi–Bi"}, {"frequency_cm-1": 79, "symmetry": "Eu (⊥ c)", "relative_intensity": 0, "raman_active": false, "kinetic_energy": "Cl 88%"}, {"frequency_cm-1": 83, "symmetry": "Eg", "relative_intensity": null, "raman_active": true, "kinetic_energy": "Cl 86%"}, {"frequency_cm-1": 86, "symmetry": "A2u (∥ c)", "relative_intensity": 3, "raman_active": false, "kinetic_energy": "Cl 90%", "motion": "shifts AlCl₄ groups"}, {"frequency_cm-1": 88, "symmetry": "A2g", "relative_intensity": null, "raman_active": false, "kinetic_energy": "Cl 86%", "motion": "shifts AlCl₄ groups"}, {"frequency_cm-1": 91, "symmetry": "A1u", "relative_intensity": null, "raman_active": false, "kinetic_energy": "Bi 95%", "motion": "stretches Bi–Bi"}, {"frequency_cm-1": 91, "symmetry": "Eg", "relative_intensity": null, "raman_active": true, "kinetic_energy": "Cl 94%", "motion": "turns AlCl₄ groups"}, {"frequency_cm-1": 92, "symmetry": "Eu (⊥ c)", "relative_intensity": 8, "raman_active": false, "kinetic_energy": "Cl 83%", "motion": "shifts AlCl₄ groups"}, {"frequency_cm-1": 92, "symmetry": "A2g", "relative_intensity": null, "raman_active": false, "kinetic_energy": "Cl 86%", "motion": "shifts AlCl₄ groups"}, {"frequency_cm-1": 99, "symmetry": "Eg", "relative_intensity": null, "raman_active": true, "kinetic_energy": "Bi 97%", "motion": "stretches Bi–Bi antisymmetrically"}, {"frequency_cm-1": 99, "symmetry": "A2u (∥ c)", "relative_intensity": 2, "raman_active": false, "kinetic_energy": "Cl 96%", "motion": "turns AlCl₄ groups"}, {"frequency_cm-1": 100, "symmetry": "Eu (⊥ c)", "relative_intensity": 0, "raman_active": false, "kinetic_energy": "Bi 91%", "motion": "stretches Bi–Bi antisymmetrically"}, {"frequency_cm-1": 111, "symmetry": "Eg", "relative_intensity": null, "raman_active": true, "kinetic_energy": "Bi 52%, Cl 47%"}, {"frequency_cm-1": 112, "symmetry": "Eg", "relative_intensity": null, "raman_active": true, "kinetic_energy": "Cl 58%, Bi 42%"}, {"frequency_cm-1": 112, "symmetry": "Eu (⊥ c)", "relative_intensity": 0, "raman_active": false, "kinetic_energy": "Bi 96%", "motion": "stretches Bi–Bi"}, {"frequency_cm-1": 116, "symmetry": "A1u", "relative_intensity": null, "raman_active": false, "kinetic_energy": "Cl 100%", "motion": "bends AlCl₄ groups"}, {"frequency_cm-1": 117, "symmetry": "Eu (⊥ c)", "relative_intensity": 0, "raman_active": false, "kinetic_energy": "Cl 98%", "motion": "bends AlCl₄ groups"}, {"frequency_cm-1": 124, "symmetry": "A1g", "relative_intensity": null, "raman_active": true, "kinetic_energy": "Cl 96%", "motion": "bends AlCl₄ groups"}, {"frequency_cm-1": 136, "symmetry": "A2g", "relative_intensity": null, "raman_active": false, "kinetic_energy": "Bi 95%", "motion": "stretches Bi–Bi"}, {"frequency_cm-1": 136, "symmetry": "A2u (∥ c)", "relative_intensity": 10, "raman_active": false, "kinetic_energy": "Bi 95%", "motion": "stretches Bi–Bi"}, {"frequency_cm-1": 142, "symmetry": "A1g", "relative_intensity": null, "raman_active": true, "kinetic_energy": "Cl 91%", "motion": "bends AlCl₄ groups"}, {"frequency_cm-1": 143, "symmetry": "Eu (⊥ c)", "relative_intensity": 0, "raman_active": false, "kinetic_energy": "Cl 99%", "motion": "bends AlCl₄ groups"}, {"frequency_cm-1": 145, "symmetry": "A1u", "relative_intensity": null, "raman_active": false, "kinetic_energy": "Bi 70%, Cl 30%", "motion": "stretches Bi–Bi symmetrically"}, {"frequency_cm-1": 146, "symmetry": "Eg", "relative_intensity": null, "raman_active": true, "kinetic_energy": "Cl 98%", "motion": "bends AlCl₄ groups"}, {"frequency_cm-1": 155, "symmetry": "A1g", "relative_intensity": null, "raman_active": true, "kinetic_energy": "Bi 89%", "motion": "stretches Bi–Bi symmetrically"}, {"frequency_cm-1": 158, "symmetry": "A2g", "relative_intensity": null, "raman_active": false, "kinetic_energy": "Cl 86%", "motion": "bends AlCl₄ groups"}, {"frequency_cm-1": 160, "symmetry": "A2u (∥ c)", "relative_intensity": 6, "raman_active": false, "kinetic_energy": "Cl 81%, Al 18%", "motion": "bends AlCl₄ groups"}, {"frequency_cm-1": 162, "symmetry": "Eu (⊥ c)", "relative_intensity": 0, "raman_active": false, "kinetic_energy": "Cl 86%", "motion": "bends AlCl₄ groups"}, {"frequency_cm-1": 164, "symmetry": "Eg", "relative_intensity": null, "raman_active": true, "kinetic_energy": "Cl 82%, Al 18%", "motion": "bends AlCl₄ groups"}, {"frequency_cm-1": 169, "symmetry": "A1u", "relative_intensity": null, "raman_active": false, "kinetic_energy": "Cl 71%, Bi 28%", "motion": "bends AlCl₄ groups"}, {"frequency_cm-1": 178, "symmetry": "Eg", "relative_intensity": null, "raman_active": true, "kinetic_energy": "Cl 84%, Al 16%", "motion": "bends AlCl₄ groups"}, {"frequency_cm-1": 181, "symmetry": "A1u", "relative_intensity": null, "raman_active": false, "kinetic_energy": "Cl 81%, Al 16%", "motion": "bends AlCl₄ groups"}, {"frequency_cm-1": 181, "symmetry": "Eu (⊥ c)", "relative_intensity": 24, "raman_active": false, "kinetic_energy": "Cl 82%, Al 18%", "motion": "bends AlCl₄ groups"}, {"frequency_cm-1": 182, "symmetry": "A2g", "relative_intensity": null, "raman_active": false, "kinetic_energy": "Cl 81%, Al 16%", "motion": "bends AlCl₄ groups"}, {"frequency_cm-1": 183, "symmetry": "A1g", "relative_intensity": null, "raman_active": true, "kinetic_energy": "Cl 82%, Al 18%", "motion": "bends AlCl₄ groups"}, {"frequency_cm-1": 183, "symmetry": "A2u (∥ c)", "relative_intensity": 11, "raman_active": false, "kinetic_energy": "Cl 80%, Al 16%", "motion": "bends AlCl₄ groups"}, {"frequency_cm-1": 187, "symmetry": "Eu (⊥ c)", "relative_intensity": 8, "raman_active": false, "kinetic_energy": "Cl 81%, Al 19%", "motion": "bends AlCl₄ groups"}, {"frequency_cm-1": 188, "symmetry": "Eg", "relative_intensity": null, "raman_active": true, "kinetic_energy": "Cl 80%, Al 19%", "motion": "bends AlCl₄ groups"}, {"frequency_cm-1": 346, "symmetry": "A1g", "relative_intensity": null, "raman_active": true, "kinetic_energy": "Cl 100%", "motion": "stretches Al–Cl symmetrically"}, {"frequency_cm-1": 347, "symmetry": "A1u", "relative_intensity": null, "raman_active": false, "kinetic_energy": "Cl 100%", "motion": "stretches Al–Cl symmetrically"}, {"frequency_cm-1": 347, "symmetry": "Eu (⊥ c)", "relative_intensity": 1, "raman_active": false, "kinetic_energy": "Cl 100%", "motion": "stretches Al–Cl symmetrically"}, {"frequency_cm-1": 348, "symmetry": "Eg", "relative_intensity": null, "raman_active": true, "kinetic_energy": "Cl 100%", "motion": "stretches Al–Cl symmetrically"}, {"frequency_cm-1": 461, "symmetry": "Eg", "relative_intensity": null, "raman_active": true, "kinetic_energy": "Al 63%, Cl 37%", "motion": "stretches Al–Cl antisymmetrically"}, {"frequency_cm-1": 462, "symmetry": "Eu (⊥ c)", "relative_intensity": 99, "raman_active": false, "kinetic_energy": "Al 63%, Cl 37%", "motion": "stretches Al–Cl antisymmetrically"}, {"frequency_cm-1": 466, "symmetry": "A2u (∥ c)", "relative_intensity": 7, "raman_active": false, "kinetic_energy": "Al 64%, Cl 36%", "motion": "stretches Al–Cl antisymmetrically"}, {"frequency_cm-1": 473, "symmetry": "A2g", "relative_intensity": null, "raman_active": false, "kinetic_energy": "Al 66%, Cl 34%", "motion": "stretches Al–Cl antisymmetrically"}, {"frequency_cm-1": 477, "symmetry": "A1g", "relative_intensity": null, "raman_active": true, "kinetic_energy": "Al 64%, Cl 35%", "motion": "stretches Al–Cl antisymmetrically"}, {"frequency_cm-1": 484, "symmetry": "A1u", "relative_intensity": null, "raman_active": false, "kinetic_energy": "Al 66%, Cl 34%", "motion": "stretches Al–Cl antisymmetrically"}, {"frequency_cm-1": 488, "symmetry": "Eg", "relative_intensity": null, "raman_active": true, "kinetic_energy": "Al 66%, Cl 34%", "motion": "stretches Al–Cl antisymmetrically"}, {"frequency_cm-1": 491, "symmetry": "Eu (⊥ c)", "relative_intensity": 75, "raman_active": false, "kinetic_energy": "Al 67%, Cl 33%", "motion": "stretches Al–Cl antisymmetrically"}, {"frequency_cm-1": 497, "symmetry": "A2u (∥ c)", "relative_intensity": 100, "raman_active": false, "kinetic_energy": "Al 67%, Cl 33%", "motion": "stretches Al–Cl antisymmetrically"}, {"frequency_cm-1": 502, "symmetry": "Eg", "relative_intensity": null, "raman_active": true, "kinetic_energy": "Al 68%, Cl 32%", "motion": "stretches Al–Cl antisymmetrically"}, {"frequency_cm-1": 504, "symmetry": "Eu (⊥ c)", "relative_intensity": 27, "raman_active": false, "kinetic_energy": "Al 67%, Cl 33%", "motion": "stretches Al–Cl antisymmetrically"}, {"frequency_cm-1": 508, "symmetry": "A2g", "relative_intensity": null, "raman_active": false, "kinetic_energy": "Al 68%, Cl 32%", "motion": "stretches Al–Cl antisymmetrically"}]}, "ground_state": {"method": "r²SCAN+rVV10", "program": "dft", "energy_above_hull_meV_per_atom": 16, "magnetic_order": "none"}, "notes_on_the_results": {"notes": ["The second strongest line, at 462 cm⁻¹, is 99% as strong as the strongest, so a small error could make them change places.", "The Born charges, as means over directions and each element's atoms, are 1.41 for Bi, 2.70 for Al and −1.26 for Cl. A line's dipole needn't follow from the mean Born charges, since their principal values run from −0.25 to 3.63 for Bi, from 1.66 to 3.26 for Al and from −1.82 to −0.46 for Cl.", "The lowest vibration at Γ, at 15 cm⁻¹, is too near zero to tell whether the crystal would distort.", "The remaining notes are on the crystal's structure and ground state.", "The ground state's band edges weren't searched for again with spin–orbit coupling, so its gap with that may be too wide."]}, "run_times": {"this_property": ["r²SCAN+rVV10 finite-difference Γ-point phonons with their ground state (40 atoms, 16 k-points): 7.7 min on 16 vCPUs (Intel Xeon).", "r²SCAN DFPT permittivity and Born charges with their ground state (40 atoms, 16 k-points, further k-points of its own for the field's response): 31 s on 16 vCPUs (Intel Xeon).", "Together these used 2.2 vCPU-hours."]}}